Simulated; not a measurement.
{"formula": "Y5Ga3", "space_group": "P4/ncc", "property": "orbital make-up of the electronic states", "method": {"name": "r²SCAN, with Löwdin's projections of the states", "program": "our DFT code", "known_error": "In our tests on 61 crystals, our DFT code and VASP agreed within 0.05 eV on a centre and 1 point on a share nine times in ten, but another choice of orbitals often changes a share by 10 to 60% of itself, and typically moves a centre by 0.1 eV, or by 0.3 for an early metal's d and 0.7 for a metal's p."}, "notes": ["Our DFT code projects the states on free atoms' orbitals, made orthogonal by Löwdin's method, and our own script averages over energy, so counts and shares are approximate.", "A shell's centre is the mean energy of the middle 80% of its filled states, over all its element's atoms, and its marks are the means around their 10% and 90% points. Its count includes its share of the bonds, so a formally empty shell has one too.", "Energies are from the Fermi level, and states are counted down to −17 eV. A shell may have gaps between its marks, so its centre is a mean and needn't be a level. Weight in a distant band can pull a mark far out, and the centre too.", "Densities of states are of both spins, and are converged to about 5%, except beside narrow peaks and in dips. Those at the Fermi level are averaged over about 0.1 eV, so beside a steep edge they take in its tail.", "The rest of the states lies in shells that aren't named, such as most elements' outer s, or in no orbital, as between the atoms. Most metals' empty p shells aren't projected on, so their neighbours' counts and shares take in part of that weight.", "The d shell of Y is wide enough to take in part of the neighbours' states, so its weight in the filled states and at the Fermi level can be too high."], "caution": "The crystal's structure or ground state is in some doubt; see the notes after the results.", "structure": {"origin_choice": 2, "cell": {"a": 7.644, "c": 14.175}, "sites": [["Y", "4c", 0.25, 0.25, 0.2363], ["Y", "16g", 0.0878, 0.5726, 0.3961], ["Ga", "4c", 0.25, 0.25, 0.0044], ["Ga", "8f", 0.1282, 0.8718, 0.25]], "relaxed_in": "r²SCAN", "starting_structure": "a measured one from the Crystallography Open Database"}, "values": {"filled_shells": {"Y 4d": {"electrons_per_atom": 1.9, "centre_eV": -1.54, "lower_mark_eV": -5.0, "upper_mark_eV": -0.3}, "Ga 4s": {"electrons_per_atom": 1.2, "centre_eV": -6.23, "lower_mark_eV": -7.6, "upper_mark_eV": -4.1}, "Ga 4p": {"electrons_per_atom": 2.6, "centre_eV": -1.64, "lower_mark_eV": -3.8, "upper_mark_eV": -0.6}}, "states_at_the_fermi_level_per_eV_per_atom": 0.68, "mean_states_per_eV_per_atom_in_ranges_from_the_fermi_level": {"−1.5 to 0 eV": 0.89, "−0.3 to 0 eV": 0.48, "0 to 0.3 eV": 0.81, "0 to 1.5 eV": 0.95}, "shares_at_the_fermi_level_percent": {"Y 4d": 79, "Ga 4p": 13, "Ga 4s": 1, "the rest": 7}, "states_at_the_fermi_level_per_eV_per_atom_of_its_element": {"Y 4d": 0.86, "Ga 4s": 0.019, "Ga 4p": 0.24}}, "ground_state": {"method": "r²SCAN", "program": "our DFT code", "energy_above_hull_meV_per_atom": 10, "magnetic_order": "ferromagnetic", "kind_of_order_is_decided_in_this_method": false}, "notes_on_the_results": {"notes": ["Within 1.5 eV of the Fermi level the density of states, per eV and atom and averaged over about 0.1 eV, is highest (1.58) at +0.60 eV. It stays above half of that from +0.18 to +1.03 eV. Within 1.5 eV of the Fermi level it is lowest (0.35) at the upper end of that range.", "The remaining notes are on the crystal's structure and ground state.", "The magnetic order is undecided, since the lowest states are too close to rank with confidence. DFT often gives a metal weak moments that the real one lacks, so this one's may not be real."]}, "run_times": {"this_property": ["Our DFT code, r²SCAN single point with density of states, 4 runs (32 atoms, 405-point k-mesh for the density of states, spin-polarised): from 3.8 min (75 k-points) to 6.8 min (196 k-points) on 16 vCPUs (AMD EPYC), summing to 22 min."]}}